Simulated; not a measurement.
{"formula": "Nb2Pd8Pt", "space_group": "C2/m", "property": "orbital make-up of the electronic states", "method": {"name": "r²SCAN, with Löwdin's projections of the states", "program": "our DFT code", "known_error": "In our tests on 61 crystals, our DFT code and VASP agreed within 0.05 eV on a centre and 1 point on a share nine times in ten, but another choice of orbitals often changes a share by 10 to 60% of itself, and typically moves a centre by 0.1 eV, or by 0.3 for an early metal's d and 0.7 for a metal's p."}, "notes": ["Our DFT code projects the states on free atoms' orbitals, made orthogonal by Löwdin's method, and our own script averages over energy, so counts and shares are approximate.", "A shell's centre is the mean energy of the middle 80% of its filled states, over all its element's atoms, and its marks are the means around their 10% and 90% points. Its count includes its share of the bonds, so a formally empty shell has one too.", "Energies are from the Fermi level, and states are counted down to −12 eV, or −17 for Nb 4d. A shell may have gaps between its marks, so its centre is a mean and needn't be a level. Weight in a distant band can pull a mark far out, and the centre too.", "Densities of states are of both spins, and are converged to about 5%, except beside narrow peaks and in dips. Those at the Fermi level are averaged over about 0.1 eV, so beside a steep edge they take in its tail.", "The rest of the states lies in shells that aren't named, such as most elements' outer s, or in no orbital, as between the atoms. Most metals' empty p shells aren't projected on, so their neighbours' counts and shares take in part of that weight.", "These states are calculated without spin–orbit coupling, which would split Pt 5d."], "values": {"filled_shells": {"Nb 4d": {"electrons_per_atom": 4.0, "centre_eV": -3.16, "lower_mark_eV": -5.5, "upper_mark_eV": -0.4}, "Pd 4d": {"electrons_per_atom": 9.2, "centre_eV": -3.09, "lower_mark_eV": -5.1, "upper_mark_eV": -1.1}, "Pt 5d": {"electrons_per_atom": 8.9, "centre_eV": -3.76, "lower_mark_eV": -5.6, "upper_mark_eV": -1.1}}, "states_at_the_fermi_level_per_eV_per_atom": 0.64, "mean_states_per_eV_per_atom_in_ranges_from_the_fermi_level": {"−1.5 to 0 eV": 0.97, "−0.3 to 0 eV": 0.7, "0 to 0.3 eV": 0.59, "0 to 1.5 eV": 0.6}, "shares_at_the_fermi_level_percent": {"Pd 4d": 43, "Nb 4d": 32, "Pt 5d": 6, "the rest": 19}, "states_at_the_fermi_level_per_eV_per_atom_of_its_element": {"Nb 4d": 1.12, "Pd 4d": 0.37, "Pt 5d": 0.42}}, "structure": {"cell": {"a": 14.24, "b": 3.921, "c": 6.236, "beta": 105.46}, "sites": [["Nb", "4i", 0.3631, 0, 0.8153], ["Pd", "4i", 0.0893, 0, 0.4487], ["Pd", "4i", 0.1816, 0, 0.9071], ["Pd", "4i", 0.2691, 0, 0.3638], ["Pd", "4i", 0.4538, 0, 0.2608], ["Pt", "2a", 0, 0, 0]], "relaxed_in": "r²SCAN", "starting_structure": "a calculated one from the Alexandria database"}, "ground_state": {"method": "r²SCAN", "program": "our DFT code", "energy_above_hull_meV_per_atom": 16, "magnetic_order": "none"}, "notes_on_the_results": {"notes": ["Within 1.5 eV of the Fermi level the density of states, per eV and atom and averaged over about 0.1 eV, is highest (1.39) at the lower end of that range. Within 1.5 eV of the Fermi level it is lowest (0.41) at +0.45 eV."]}, "run_times": {"this_property": ["Our DFT code, r²SCAN single point with density of states (11 atoms, 600 k-points, 3,179-point k-mesh for the density of states): 87 s on 16 vCPUs (AMD EPYC)."]}}